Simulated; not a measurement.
{"formula": "La8Ge3SbTe4", "space_group": "R-3m", "property": "orbital make-up of the electronic states", "method": {"name": "r²SCAN+rVV10, with Löwdin's projections of the states", "program": "our DFT code", "known_error": "In our tests on 61 crystals, our DFT code and VASP agreed within 0.05 eV on a centre and 1 point on a share nine times in ten, but another choice of orbitals often changes a share by 10 to 60% of itself, and typically moves a centre by 0.1 eV, or by 0.3 for an early metal's d and 0.7 for a metal's p."}, "notes": ["Our DFT code projects the states on free atoms' orbitals, made orthogonal by Löwdin's method, and our own script averages over energy, so counts and shares are approximate.", "A shell's centre is the mean energy of the middle 80% of its filled states, over all its element's atoms, and its marks are the means around their 10% and 90% points. Its count includes its share of the bonds, so a formally empty shell has one too.", "Energies are from the Fermi level, and states are counted down to −12 eV, or −17 for La 5d, Ge 4s, Ge 4p, Sb 5s, Sb 5p, Te 5s and Te 5p. A shell may have gaps between its marks, so its centre is a mean and needn't be a level. Weight in a distant band can pull a mark far out, and the centre too.", "Densities of states are of both spins, and are converged to about 5%, except beside narrow peaks and in dips. Those at the Fermi level are averaged over about 0.1 eV, so beside a steep edge they take in its tail.", "The rest of the states lies in shells that aren't named, such as most elements' outer s, or in no orbital, as between the atoms. Most metals' empty p shells aren't projected on, so their neighbours' counts and shares take in part of that weight.", "The d shell of La is wide enough to take in part of the neighbours' states, so its weight in the filled states and at the Fermi level can be too high.", "The f shell of La is empty in the free atom, so its count is mixed in from other states, and its weight in the filled states and at the Fermi level depends much on the projection.", "These states are calculated without spin–orbit coupling, which would split Sb 5p and Te 5p."], "values": {"filled_shells": {"La 5d": {"electrons_per_atom": 2.0, "centre_eV": null, "lower_mark_eV": null, "upper_mark_eV": -0.8}, "La 4f": {"electrons_per_atom": 0.1, "centre_eV": -1.71, "lower_mark_eV": -4.6, "upper_mark_eV": -0.6}, "Ge 4s": {"electrons_per_atom": 1.4, "centre_eV": -7.47, "lower_mark_eV": -7.6, "upper_mark_eV": -7.1}, "Ge 4p": {"electrons_per_atom": 3.1, "centre_eV": -1.17, "lower_mark_eV": -1.9, "upper_mark_eV": -0.8}, "Sb 5s": {"electrons_per_atom": 1.5, "centre_eV": -9.03, "lower_mark_eV": -9.1, "upper_mark_eV": -8.8}, "Sb 5p": {"electrons_per_atom": 3.7, "centre_eV": -2.14, "lower_mark_eV": -3.1, "upper_mark_eV": -1.6}, "Te 5s": {"electrons_per_atom": 1.6, "centre_eV": -11.63, "lower_mark_eV": -11.9, "upper_mark_eV": -11.5}, "Te 5p": {"electrons_per_atom": 4.5, "centre_eV": -3.38, "lower_mark_eV": -4.1, "upper_mark_eV": -2.3}}, "states_at_the_fermi_level_per_eV_per_atom": 0.2, "mean_states_per_eV_per_atom_in_ranges_from_the_fermi_level": {"−1.5 to 0 eV": 0.72, "−0.3 to 0 eV": 0.16, "0 to 0.3 eV": 0.27, "0 to 1.5 eV": 0.61}, "shares_at_the_fermi_level_percent": {"La 5d": 73, "Ge 4p": 8, "La 4f": 8, "Te 5p": 5, "Sb 5p": 1, "the rest": 4}, "states_at_the_fermi_level_per_eV_per_atom_of_its_element": {"La 5d": 0.29, "La 4f": 0.033, "Ge 4s": 0.001, "Ge 4p": 0.089, "Sb 5s": 0.001, "Sb 5p": 0.045, "Te 5s": 0.001, "Te 5p": 0.039}}, "structure": {"cell": {"a": 9.033, "c": 22.419}, "sites": [["La", "6c", 0, 0, 0.2416], ["La", "18h", 0.1619, 0.8381, 0.0904], ["Ge", "9d", 0.5, 0, 0.5], ["Sb", "3b", 0, 0, 0.5], ["Te", "3a", 0, 0, 0], ["Te", "9e", 0.5, 0, 0]], "relaxed_in": "r²SCAN+rVV10", "starting_structure": "a calculated one from the Alexandria database"}, "ground_state": {"method": "r²SCAN+rVV10", "program": "our DFT code", "energy_above_hull_meV_per_atom": 0, "magnetic_order": "none"}, "notes_on_the_results": {"notes": ["Part of La 5d lies far down, among the s bands, which pull its lower mark down to −7.3 eV, and can pull its centre too, which comes out at −2.39 eV, so neither is given as a value.", "Within 1.5 eV of the Fermi level the density of states, per eV and atom and averaged over about 0.1 eV, is highest (1.83) at −1.05 eV. It stays above half of that from −1.43 to −0.83 eV. Within 1.5 eV of the Fermi level it is lowest (0.063) at −0.45 eV."]}, "run_times": {"this_property": ["Our DFT code, r²SCAN+rVV10 single point with density of states (16 atoms, 5×5×5 k-mesh, 9×9×9 k-mesh for the density of states): 83 s on 16 vCPUs (Intel Xeon)."]}}